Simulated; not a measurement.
{"formula": "Cs2KGaI4", "space_group": "P2/m", "property": "relaxed structure and formation energy", "method": {"name": "r²SCAN+rVV10", "program": "our DFT code"}, "notes": ["A learned potential took the relaxation's first steps, and DFT finished it. No distortion of lower symmetry was looked for, except any that an order of spins or orbitals brings, so the crystal may be unstable against one.", "The values with spin–orbit coupling rest on a further run, with no atom moved. All the others leave it out. In our tests on six compounds, our DFT code and VASP differed by 0.01 eV per atom on average in the coupling's effect on the formation energy.", "The hull is built from a list of measured and predicted phases of these elements, in the same method. Most of those were relaxed by a learned potential and then loosely by DFT, which in a few left the potential's cell as it was.", "A label such as Cs1 counts that element's sites, in the structure's order.", "The formation energy is relative to bcc Cs, bcc K, α-Ga and solid I₂.", "Our list of phases has no other structure of this formula, so none was compared.", "The gap of a halide in r²SCAN+rVV10 is typically 25 to 35% too narrow, by our tests."], "structure": {"cell": {"a": 8.759, "b": 5.051, "c": 8.968, "beta": 108.91}, "sites": [["Cs", "1a", 0, 0, 0], ["Cs", "1e", 0.5, 0.5, 0], ["K", "1f", 0, 0.5, 0.5], ["Ga", "1g", 0.5, 0, 0.5], ["I", "2m", 0.2478, 0, 0.7166], ["I", "2n", 0.2703, 0.5, 0.2874]], "relaxed_in": "r²SCAN+rVV10", "before_relaxation": {"source": "a calculated one from the Alexandria database", "space_group": "P2/m", "cell": {"a": 8.987, "b": 5.205, "c": 9.091, "beta": 109.32}, "sites": [["Cs", "1a", 0, 0, 0], ["Cs", "1e", 0.5, 0.5, 0], ["K", "1f", 0, 0.5, 0.5], ["Ga", "1g", 0.5, 0, 0.5], ["I", "2m", 0.249, 0, 0.7181], ["I", "2n", 0.2708, 0.5, 0.2861]]}}, "values": {"formation_energy_eV_per_atom": -1.346, "energy_above_hull_meV_per_atom": 99, "cohesive_energy_eV_per_atom": 2.76, "band_gap_eV": 3.31, "gap_is_direct": false, "least_direct_gap_eV": 3.49, "density_g_per_cm3": 3.9, "volume_Å3_per_atom": 46.92, "magnetic_order": "none", "formation_energy_with_spin_orbit_eV_per_atom": -1.333, "band_gap_with_spin_orbit_eV": 3.23, "least_direct_gap_with_spin_orbit_eV": 3.39, "dimensions_of_bonding": 3, "is_polar": false, "nearest_neighbours_Å": {"Ga–I": 3.38, "K–I": 3.48, "Cs–I": 3.75}, "neighbours": {"Cs1": "6 I (4 at 3.83 and 2 at 3.84 Å) [CsI₆ octahedron, angles 82 to 98°]", "Cs2": "6 I at 3.75 Å [CsI₆ octahedron, angles 82 to 98°]", "K": "6 I (4 at 3.48 and 2 at 3.49 Å) [KI₆ octahedron, angles 84 to 96°]", "Ga": "6 I (2 at 3.38 and 4 at 3.40 Å) [GaI₆ octahedron, angles 84 to 96°]", "I1": "1 Ga at 3.38 Å, 2 K at 3.48 Å and 3 Cs (2 at 3.75 and 1 at 3.84 Å)", "I2": "2 Ga at 3.40 Å, 1 K at 3.49 Å and 3 Cs (1 at 3.75 and 2 at 3.83 Å)"}, "lowest_mixture_of_other_formulas": [{"formula": "CsI", "space_group": "Pm-3m", "share_of_atoms": 0.375, "formation_energy_eV_per_atom": -1.802, "structure_is_from": "the Materials Project"}, {"formula": "CsGaI3", "space_group": "P2_1/c", "share_of_atoms": 0.312, "formation_energy_eV_per_atom": -1.104, "structure_is_from": "Alexandria"}, {"formula": "KI", "space_group": "Fm-3m", "share_of_atoms": 0.25, "formation_energy_eV_per_atom": -1.693, "structure_is_from": "the Materials Project"}, {"formula": "Ga", "share_of_atoms": 0.062}], "energy_above_that_mixture_meV_per_atom": 99}, "notes_on_the_results": {"notes": ["Through its 6 I, Ga shares edges with 2 Ga. That count leaves out Cs and K.", "No moments survive from a start with parallel spins.", "The band gap is indirect, from the zone-boundary point k = (0, 0.5, 0.5) to the zone-boundary point k = (0, 0, 0.5). The least direct gap lies at the zone-boundary point k = (0.5, 0, 0). Here k is in the reciprocal axes of the conventional cell."], "on_the_method": {"known_error": "On compounds with a large volume per atom in our tests, it missed measured formation enthalpies by 0.06 eV per atom and volumes by 1.7% on average. Its competing phases and elements may have used any of our builds. Put on one zero, their energies agreed within 0.13 meV per atom in nine of ten, but about one magnetic run in fifty ended in another state."}}, "run_times": {"relaxation_and_ground_state": ["The learned potential PET-MAD, first guess at the structure, which DFT may not use (8 atoms): 17 s on 4 vCPUs (AMD EPYC).", "Our DFT code, r²SCAN+rVV10 single point, 2 runs (8 atoms): 4 s (16 k-points) and 9 s (32 k-points, spin-polarised) on 4 vCPUs (AMD EPYC).", "Our DFT code, r²SCAN+rVV10 relaxation, 2 runs (8 atoms): 5 s (32 k-points, 5 steps) and 6 s (120 k-points, 2 steps) on 16 vCPUs (AMD EPYC).", "Our DFT code, r²SCAN+rVV10 single point with band energies (8 atoms, 32 k-points, bands at 47 k-points): 5 s on 16 vCPUs (AMD EPYC).", "Our DFT code, r²SCAN+rVV10 single point with band energies (8 atoms, 32 k-points, bands at 37 k-points): 8 s on 4 vCPUs (AMD EPYC).", "Our DFT code, r²SCAN+rVV10+SOC single point with band energies (8 atoms, 16 k-points, bands at 12 k-points): 11 s on 16 vCPUs (Intel Xeon).", "Together these used 9.7 vCPU-minutes."]}}